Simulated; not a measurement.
{"formula": "BiSbTe3", "space_group": "R3m", "property": "point defect", "of": {"defect": "Bi vacancy"}, "method": {"name": "HSE06 supercell at one k-point, with the atoms held where r²SCAN+rVV10 left them after a search in PBEsol, and corrected for its size", "program": "VASP 6.6.1, with our DFT code for the band gap and the permittivities, and pydefect 0.10.1 for the correction", "known_error": "This sort of defect wasn't checked systematically, but donors' levels deeper than 0.1 eV were 0.3 eV from measured ones on average, and anion vacancies' 0.5 eV."}, "notes": ["At a charge of −1 or above, the vacancy's holes can bond the anions around it in many ways. So further starting structures brought those anions together, or moved one towards the empty site. The most promising new structures, if any, were also relaxed in r²SCAN+rVV10, and count where it finds them clearly lower. A still lower one isn't ruled out.", "The remaining notes are on the crystal's structure and ground state.", "Without spin–orbit coupling, the gap in r²SCAN+rVV10 of a compound of Pb, Bi or Po can be far wider than the real one, as it is in PbTe and Bi₂Te₃.", "With spin–orbit coupling a gap in r²SCAN+rVV10 is usually too narrow, so it needn't be nearer the real one than the gap without."], "caution": "Some of these results are doubtful; see the notes after them.", "structure": {"cell": {"a": 4.338, "c": 31.251}, "sites": [["Bi", "3a", 0, 0, 0], ["Sb", "3a", 0, 0, 0.2046], ["Te", "3a", 0, 0, 0.3893], ["Te", "3a", 0, 0, 0.6006], ["Te", "3a", 0, 0, 0.8181]], "relaxed_in": "r²SCAN+rVV10", "starting_structure": "a calculated one from the Materials Project"}, "values": {"host_band_gap_eV": 0.64, "stable_charges": [1, -3], "transition_levels": [{"charges": "+1/-3", "above_valence_band_eV": 0.13, "below_conduction_band_eV": 0.51}]}, "ground_state": {"method": "r²SCAN+rVV10", "program": "our DFT code", "energy_above_hull_meV_per_atom": 2, "magnetic_order": "none"}, "notes_on_the_results": {"notes": ["Charges from +1 to −3 were calculated, in a supercell of 50 atoms whose images lie 11.5 Å apart. There, at one mean-value k-point, away from Γ, VASP relaxed 24 defect structures with PBEsol, and then, with r²SCAN+rVV10, the best at each charge that the defect held. A relaxation stops, often at its first step in the second functional, once it is predicted to gain under 4 meV more in the first or 8 meV in the second, and that gain is counted. One that runs out of steps may have up to 50 meV left. The size correction (after Kumagai and Oba) uses a static permittivity of 23 to 150 by axis, from our DFT code's perturbation theory with r²SCAN. That functional gives this crystal a direct gap of only 0.51 eV, so the permittivity is a rough one, from a coarse k-mesh that avoids the points of high symmetry.", "VASP then ran HSE06 on three of the defect's structures and on the perfect cell, with the atoms held. Those are the states that were stable in r²SCAN or might become so, and the hybrid hasn't tested any other charge. The valence-band top is the perfect cell's highest level, moved by r²SCAN's step from its k-point to the true top, and the gap of 0.6 eV is HSE06's by our DFT code. Spin–orbit coupling is left out, and may narrow that gap by up to about 1 eV.", "A hybrid can put a charge's structures and spins in another order than r²SCAN+rVV10 does, and tends to favour bonds between anions. So any other one that r²SCAN+rVV10 had relaxed was to be repeated too, if by r²SCAN+rVV10's differences of energy it would come within 0.2 eV of being stable in HSE06, or within 0.8 eV where it has more such bonds than r²SCAN+rVV10's choice. That added one run, at a charge of −1, but that changes none of the stable states.", "As the Fermi level rises through the gap, the defect's charge goes from +1 to −3. (+1/−3) lies 0.13 eV above the valence-band top and 0.51 eV below the conduction-band bottom. It takes more than one electron at once (negative U), and there the charge 0 lies 0.37 eV higher by a hydrogen-like estimate, −1 lies 0.24 eV higher by a hydrogen-like estimate and −2 lies 0.12 eV higher by a hydrogen-like estimate.", "Counting from the valence-band top, the study from r²SCAN+rVV10's energies, in the same gap, has (+1/−3) at 0.06 eV.", "At a charge of −3, its 6 nearest Te (at first 3.05 to 3.25 Å away) move about 0.05 Å inwards. At a charge of +1, one Te atom nearby moves 2.8 Å, into the empty site, and then has 4 Te at 2.89 to 3.25 Å.", "At a charge of +1 it has in effect become Te on Bi's site beside a vacancy of Te. No barrier to that change was calculated, so a plain vacancy may persist, with other levels. Only the nearest neighbours are listed, so longer bonds may be left out."]}, "run_times": {"this_property": ["Our DFT code, r²SCAN single point, 2 runs (5 atoms): 9 s (64 k-points) and 10 s (338 k-points) on 4 vCPUs.", "Our DFT code, r²SCAN single point with band energies, 4 runs (5 atoms): from 8 s (144 k-points, bands at 14 k-points) to 15 s (144 k-points, bands at 88 k-points) on 4 vCPUs, summing to 39 s.", "Our DFT code, HSE06 single point with band energies (5 atoms, 100 k-points, bands at 9 k-points): 97 s on 16 vCPUs (AMD EPYC).", "Our DFT code, r²SCAN DFPT permittivity and Born charges with their ground state (5 atoms, 50 k-points): 2.5 min on 4 vCPUs (AMD EPYC).", "Our DFT code, r²SCAN DFPT Γ-point phonons with their ground state (5 atoms, 50 k-points): 6.8 min on 4 vCPUs (Intel Xeon 6975P-C).", "pydefect, finite-size charge corrections, 29 runs: 2 to 3 s each on 4 vCPUs, summing to 66 s.", "Its runs, timed or not, include those on the perfect crystal, and the semilocal search for the defect's structures."]}}